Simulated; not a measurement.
{"defect": "La in place of Ta", "place": "10.3 Å from the electrode's outer plane at interface 1, in the amorphous Ta₂O₅", "stack": "amorphous Ta₂O₅ between TiN(001) electrodes with 5.2 more O per nm²", "series": ["La in place of the oxide's cation, in a stack of amorphous Ta₂O₅ between TiN(001) electrodes with 5.2 more O per nm², by its depth", "Impurities in place of the oxide's cation in the middle of the oxide, in a stack of amorphous Ta₂O₅ between TiN(001) electrodes with 5.2 more O per nm², by the element", "La in place of the oxide's cation in the middle of the oxide, for amorphous Ta₂O₅ between electrodes, by the electrode"], "model": "The clean cell has 282 atoms and an area of 116 Å², with sides of 10.8 and 10.8 Å. It repeats the electrode and the oxide with no vacuum, so it's a shorted capacitor with two interfaces, whose outer planes of metal are 21.3 Å apart. The electrode is 5 atomic planes of rock-salt TiN(001). It has r²SCAN's lattice. The oxide has 6 O atoms beyond its formula for each interface. So thin a glass lies partly in layers along the electrodes. The learned potential PET-MAD melted the oxide and cooled it over 19 ps to its bulk's density, with springs that kept the electrode whole and the layers from mixing. r²SCAN took the lowest of 3 such stacks, tried 28 local disturbances on it (none of the last round lowered it by over 0.06 eV), and relaxed its atoms and period. It is one model, and a real interface has many structures. A barrier comes from a straight line through the oxide's inner potentials, extended towards the metal, though in a glass they can bend. ", "method": "Plane-wave PAW DFT, with waves that fade out about a cutoff of 510 eV and end at 561, a shifted 2×2×1 k-mesh and 0.2 eV of Gaussian smearing, extrapolated to none. The meta-GGA r²SCAN and the screened hybrid HSE06 each relaxed all the atoms, and the meta-GGA LAK is a single point on r²SCAN's structures. Each functional's last run had a search for lower electronic states, and a free spin unless a note says otherwise. A hybrid gives the oxide the widest gap of these, and is the least suited to the metal. The learned potential PET-MAD relaxed 11 starts at this site. r²SCAN relaxed 2 of the resulting forms, and then the lowest with its ions moved as for a higher and a lower charge. HSE06 began from r²SCAN's lowest, from any near rival of another charge, and with those moves if a level lay near the Fermi level. Before r²SCAN's lowest form was chosen, another learned potential relaxed 64 distortions of the best so far, and r²SCAN relaxed 1 of the new forms that it gave. The lattice is the clean stack's. Every formation energy includes r²SCAN's step to a 4×4×1 mesh, which is −0.12 eV. The oxide's band edges are its bulk's in the same functional, lined up by the potential at its inner atoms. A glass's lie in the tails of its bands. The cell is neutral, so any charge on the defect comes from the electrodes, whose Fermi level sets it. Every value is for this cell's 8.6 × 10¹³ defects per cm², with no correction to a lone defect. Inside the oxide that density favours smaller charges, lowers a positive defect's levels and raises a negative one's. No value has vibrations or temperature.", "known_errors": "Against 10 measured barriers for electrons, in stacks with stoichiometric interfaces, HSE06 was 1.34 eV off on average (42% of their size), mostly too low. That failed our check, as it did no better between like cases than predicting no change. Against 8 measured barriers for electrons, in stacks with oxidised interfaces, HSE06 was 0.80 eV off on average (25% of their size), mostly too low. That failed our check, as it did no better between like cases than predicting no change. A defect's shift of the barrier had the measured sign in 9 of 9 cases in HSE06, as a median over sites, though 7 of those medians were under 0.1 eV. No formation energy or size of a shift was checked. Where this model's barriers differ from a real gate's, a defect inside the oxide can take another charge there, and its energy differs by about its charge times that. In r²SCAN, doubling the cell's area (at one k-point) lowered the formation energies of charged defects inside the oxide by 0.07 to 0.21 eV in HfO₂ (four cases, averaging 3.5% of their mean size) and by 0.4 to 0.5 eV in SiO₂ (three, 23%). It moved two in amorphous Al₂O₃ by −0.1 and +0.7 eV, the second of which had rebuilt the small cell's glass, and two at an interface by up to 0.06 eV. A harder search, from other random starts, agreed within 0.02 eV in 22 of 23 sampled cases, and lowered one O vacancy in a glass by 1.4 eV (23%). Both used only PET-MAD. Further starts from another learned potential lowered 5 of 50 cases by over 0.1 eV, by a median of 0.4 eV (19%) and up to 4.8, and the method says whether this case had those. No search annealed, so a lower form can still be missed, above all in a glass.", "notes": ["In HSE06 and r²SCAN the bonding also changed over 5 Å from the defect (Ta162–O233, O145–Ta180, O197–Ta231 and O200–Ta254), which is particular to this model, and the bands' shifts include that dipole. Atoms there moved by up to 0.8 Å, so in another cell the energy could differ by half an eV or more.", "By a continuum model that is good to about a factor of two, with a charge of −2 its periodic copies raise the formation energy by roughly 0.2 eV, against a lone defect's between the same electrodes."], "conventions": "A formation energy exchanges atoms with double hcp La and bcc Ta. A solid element has its r²SCAN structure and no spin, and a hybrid's energy for a metal is a doubtful zero. Edges and peaks count from the Fermi level, and the near atoms' places from the defect, with z rising through the oxide from interface 1 to 2. The barrier runs from the Fermi level to the oxide's conduction edge, and HSE06's is for its own relaxed stack. The bands' shift fades towards a far electrode because the two are shorted. A peak is one in the density of Kohn–Sham states on the oxide's atoms near the defect, between −5 and +2.8 eV, and isn't a charge transition level. An orbital of both spins that lay wholly on those atoms would count as two states. The defect's charge state counts from the clean site, and is inferred from the count of electrons, the spin and the electrode's gain of Bader electrons, where those agree. Other charge states are given if they were found within 0.7 eV in r²SCAN, or 0.35 in HSE06. The electrode's gain is a tenth to four fifths of the charge, since the oxide's polarisation offsets part of it, and its outer layer can take part.", "the_site_in_the_clean_stack_in_r²SCAN": [{"atom": "Ta160", "bonds_angstrom": ["O 1.92", "O 1.96", "O 2.01", "O 2.10", "O 2.12", "O 2.17", "O 2.18"], "bader_charge": 3.07}], "formation_energy_eV": {"HSE06": -1.09, "LAK": -0.58, "r²SCAN": -0.7}, "inferred_charge_state": {"HSE06": "−2", "LAK": "−2", "r²SCAN": "−2"}, "electron_barrier_of_the_clean_interface_eV": {"HSE06": 1.32, "LAK": 1.17, "r²SCAN": 1.09}, "agreement_of_the_functionals": {"formation_energy": "the same sign in all, with a spread of 0.51 eV, or 65% of its mean size"}, "relaxed_structure": {"HSE06": {"bonds_angstrom": {"La283": {"O188": 2.22, "O246": 2.28, "O241": 2.37, "O152": 2.41, "O144": 2.41, "O158": 2.54}}, "new_bonds_between_host_atoms_angstrom": {"O143–Ta230": 2.12, "Ta162–O233": 2.17, "O208–Ta230": 2.16}, "broken_bonds_angstrom": {"O145–Ta180": 3.09, "O161–Ta253": 3.33, "O200–Ta254": 3.05, "O220–Ta230": 3.41}, "largest_move_of_a_host_atom_angstrom": {"within 5 Å": 1.19, "beyond": 0.8}, "near_atoms_angstrom": {"La283": [0.0, 0.0, 0.0], "O188": [-1.96, -0.63, -0.83], "O246": [-0.5, 2.23, -0.11], "O241": [1.31, 0.08, -1.97], "O152": [0.03, -1.32, 2.02], "O144": [1.5, -1.86, -0.29], "O158": [-1.01, 1.05, 2.09], "O208": [2.89, 1.07, 1.39], "Ta151": [1.09, -2.88, 1.41], "O258": [0.06, 2.33, -2.72], "Ta223": [-1.39, 2.94, 1.51], "Ta153": [2.64, -1.47, -2.0], "Ta259": [-0.49, -0.08, 3.59], "Ta135": [-3.13, 0.36, -1.85], "O267": [-2.64, 2.14, -1.99], "Ta204": [-1.19, 3.43, -1.54], "O132": [3.82, -0.61, -0.78]}}, "r²SCAN": {"bonds_angstrom": {"La283": {"O246": 2.26, "O188": 2.32, "O241": 2.36, "O152": 2.41, "O144": 2.43, "O158": 2.56, "O208": 2.85}}, "new_bonds_between_host_atoms_angstrom": {"O143–Ta230": 2.12, "Ta162–O233": 2.25, "O208–Ta230": 2.26}, "broken_bonds_angstrom": {"O161–Ta253": 3.31, "O197–Ta231": 3.17, "O200–Ta254": 2.92, "O220–Ta230": 3.34}, "largest_move_of_a_host_atom_angstrom": {"within 5 Å": 1.11, "beyond": 0.77}}}, "other_minima_without_the_electronic_search": {"r²SCAN": [{"eV_higher": 0.74, "bonded_to": "seven O"}]}, "electrons": {"HSE06": {"oxide_edges_nearest_the_defect_in_the_clean_stack_eV": {"valence": -3.22, "conduction": 1.57}, "those_edges_as_the_layer_of_defects_shifts_them_eV": {"valence": -2.42, "conduction": 2.36}, "peaks_that_it_adds_in_that_gap": [{"eV": 2.37, "state": "empty", "states_on_the_near_atoms": 1.5, "mostly_on": ["Ta259", "Ta153", "Ta151", "Ta223"]}], "bader_electrons_gained_by_the_electrode": -0.52, "bader_charges": {"La283": 2.25, "O188": -1.24, "O246": -1.3, "O241": -1.29, "O152": -1.33, "O144": -1.32, "O158": -1.29}, "their_changes_from_the_clean_stack": {"O188": -0.03, "O246": 0.0, "O241": 0.01, "O152": -0.04, "O144": -0.03, "O158": -0.01}, "spin_on_the_near_atoms_muB": 0.0, "shift_of_the_oxide's_bands_eV_by_distance_from_that_interface": {"4 Å": 0.39, "7 Å": 0.75, "10 Å": 0.75, "14 Å": 0.42, "17 Å": 0.23}}, "LAK": {"oxide_edges_nearest_the_defect_in_the_clean_stack_eV": {"valence": -2.46, "conduction": 1.45}, "those_edges_as_the_layer_of_defects_shifts_them_eV": {"valence": -1.87, "conduction": 2.05}, "peaks_that_it_adds_in_that_gap": "none found", "bader_electrons_gained_by_the_electrode": -0.57, "bader_charges": {"La283": 2.24, "O246": -1.3, "O188": -1.22, "O241": -1.29, "O152": -1.33, "O144": -1.32, "O158": -1.29}, "their_changes_from_the_clean_stack": {"O246": 0.0, "O188": 0.0, "O241": 0.02, "O152": -0.03, "O144": -0.02, "O158": -0.01}, "spin_on_the_near_atoms_muB": 0.0, "shift_of_the_oxide's_bands_eV_by_distance_from_that_interface": {"4 Å": 0.4, "7 Å": 0.69, "10 Å": 0.59, "14 Å": 0.41, "17 Å": 0.18}}, "r²SCAN": {"oxide_edges_nearest_the_defect_in_the_clean_stack_eV": {"valence": -2.36, "conduction": 1.36}, "those_edges_as_the_layer_of_defects_shifts_them_eV": {"valence": -1.78, "conduction": 1.94}, "peaks_that_it_adds_in_that_gap": "none found", "bader_electrons_gained_by_the_electrode": -0.54, "bader_charges": {"La283": 2.22, "O246": -1.27, "O188": -1.19, "O241": -1.26, "O152": -1.3, "O144": -1.29, "O158": -1.26}, "their_changes_from_the_clean_stack": {"O246": 0.0, "O188": -0.01, "O241": 0.02, "O152": -0.03, "O144": -0.02, "O158": -0.01}, "spin_on_the_near_atoms_muB": 0.0, "shift_of_the_oxide's_bands_eV_by_distance_from_that_interface": {"4 Å": 0.38, "7 Å": 0.67, "10 Å": 0.57, "14 Å": 0.38, "17 Å": 0.18}}}, "run_times": ["search of the defect's forms with the learned potential PET-MAD (282 atoms): 276 s on 16 vCPUs (AMD EPYC).", "relaxation with r²SCAN, 2 runs (282 atoms): 140 to 887 s each on 16 vCPUs (AMD EPYC, Intel Xeon).", "single point with r²SCAN, 4 runs (282 atoms): 389 to 1,157 s each on 32 vCPUs (AMD EPYC, AMD EPYC 9755, Intel Xeon).", "relaxation with r²SCAN, 5 runs (282 atoms): 662 to 2,095 s each on 32 vCPUs (AMD EPYC, AMD EPYC 9755, Intel Xeon).", "relaxations with a learned potential, and not DFT (282 atoms): 13 s on one shared H100.", "single point with HSE06, 2 runs (282 atoms): 228 to 238 s each on one H200.", "relaxation with HSE06 (282 atoms): 58 s on one H200.", "relaxation with HSE06, 2 runs (282 atoms): 68 to 91 s each on one H100.", "single point with HSE06 (282 atoms): 245 s on one H100.", "single point with LAK, 2 runs (282 atoms): 669 to 2,424 s each on 32 vCPUs (AMD EPYC, AMD EPYC 9755)."]}